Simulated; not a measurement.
{"formula": "ZrSnS3", "space_group": "Pnma", "property": "point defect", "of": {"defect": "Zr on Sn's site"}, "method": {"name": "HSE06 supercell at one k-point, with the atoms held where r²SCAN+rVV10 left them after a search in PBEsol, and corrected for its size", "program": "VASP 6.6.1, with our DFT code for the band gap and the permittivities, and pydefect 0.10.1 for the correction"}, "notes": ["Charges from +2 to −2 were calculated, in a supercell of 60 atoms whose images lie 10.0 Å apart. There, at one mean-value k-point, away from Γ, VASP relaxed 20 defect structures with PBEsol, and then, with r²SCAN+rVV10, the best at each charge that the defect held. A relaxation stops, often at its first step in the second functional, once it is predicted to gain under 4 meV more in the first or 8 meV in the second, and that gain is counted. One that runs out of steps may have up to 50 meV left. The size correction (after Kumagai and Oba) uses a static permittivity of 16 to 31 by axis.", "Where Zr has a partly filled d or f shell, its levels are less sure, since its structures and spins come from semilocal functionals, and a hybrid too can misplace such a shell.", "Only the nearest neighbours are listed, so longer bonds may be left out.", "The remaining notes are on the crystal's structure and ground state.", "The gap in r²SCAN+rVV10 is typically 20 to 30% too narrow, by our tests."], "caution": "Some of these results are doubtful; see the notes after them.", "values": {"host_band_gap_eV": 1.52, "stable_charges": [2, 1, 0], "transition_levels": [{"charges": "+2/+1", "above_valence_band_eV": 1.05, "below_conduction_band_eV": 0.47}, {"charges": "+1/0", "above_valence_band_eV": null, "below_conduction_band_eV": null}]}, "structure": {"cell": {"a": 9.303, "b": 3.728, "c": 13.83}, "sites": [["Zr", "4c", 0.1622, 0.25, 0.0484], ["Sn", "4c", 0.0445, 0.25, 0.6715], ["S", "4c", 0.0113, 0.25, 0.8921], ["S", "4c", 0.1702, 0.25, 0.4928], ["S", "4c", 0.2719, 0.25, 0.2167]], "relaxed_in": "r²SCAN+rVV10", "starting_structure": "a measured one from the Crystallography Open Database"}, "ground_state": {"method": "r²SCAN+rVV10", "program": "our DFT code", "energy_above_hull_meV_per_atom": 0, "magnetic_order": "none"}, "notes_on_the_results": {"notes": ["VASP then ran HSE06 on five of the defect's structures and on the perfect cell, with the atoms held. Those are the states that were stable in r²SCAN or might become so, with any other spin that lay lowest in PBEsol but that neither of the two could hold, and the hybrid hasn't tested any other charge. The valence-band top is the perfect cell's highest level, moved by r²SCAN's step from its k-point to the true top, and the gap of 1.5 eV is HSE06's by our DFT code. These values leave out spin–orbit coupling, which hardly changes the ground state's gap.", "A carrier that is widely spread in r²SCAN isn't shown to be localised in the hybrid. In so small a cell its exchange with itself and the size correction then make its level too deep, so that isn't settled.", "As the Fermi level rises through the gap, the defect's charge goes from +2 to +1, then 0. (+2/+1) lies 1.05 eV above the valence-band top and 0.47 eV below the conduction-band bottom. (+1/0) isn't settled, and came out 1.23 eV above the valence-band top and 0.30 eV below the conduction-band bottom. No negative state was found to be stable in the gap (though the crossing (0/−1) lies only 0.03 eV inside the conduction band).", "Counting from the valence-band top, the study from r²SCAN+rVV10's energies, in the same gap, has (+2/+1) at 1.00 eV; (+1/0) not settled.", "At a charge of +2, it has 5 S at 2.39 to 2.62 Å, where Sn had 4 S at 2.60 to 3.07 Å (of which 1 S is now 4.20 Å away), and lies 1.1 Å off the site, and 2 S atoms have moved 0.8 Å towards the defect's site. At a charge of +1, with one unpaired electron and 62% of the atoms' spin on two Zr, it has 5 S at 2.40 to 2.60 Å, where Sn had 4 S at 2.60 to 3.07 Å (of which 1 S is now 4.25 Å away), and lies 1.2 Å off the site, and 2 S atoms have moved 0.8 Å towards the defect's site. At a charge of 0, it has 5 S at 2.41 to 2.62 Å, where Sn had 4 S at 2.60 to 3.07 Å (of which 1 S is now 4.29 Å away), and lies 1.3 Å off the site, and 2 S atoms have moved 0.8 Å towards the defect's site."], "on_the_method": {"known_error": "This sort of defect wasn't checked systematically, but donors' levels deeper than 0.1 eV were 0.3 eV from measured ones on average, and anion vacancies' 0.5 eV."}}, "run_times": {"this_property": ["Our DFT code, r²SCAN single point, 2 runs (20 atoms): 8 s (20 k-points) and 48 s (84 k-points) on 4 vCPUs.", "Our DFT code, r²SCAN single point with band energies (20 atoms, 20 k-points, bands at 93 k-points): 15 s on 16 vCPUs (AMD EPYC).", "Our DFT code, r²SCAN single point with band energies (20 atoms, 20 k-points, bands at 14 k-points): 28 s on 4 vCPUs (Intel Xeon).", "Our DFT code, HSE06 single point with band energies (20 atoms, 32 k-points, bands at 3 k-points): 2.9 min on 32 vCPUs (AMD EPYC).", "Our DFT code, r²SCAN single point with band energies (20 atoms, 48 k-points, bands at 4 k-points): 16 s on 4 vCPUs (AMD EPYC).", "Our DFT code, r²SCAN DFPT Γ-point phonons, permittivity and Born charges with their ground state (20 atoms, 60 k-points, further k-points of its own for the field's response): 2.4 min on 16 vCPUs (AMD EPYC).", "pydefect, finite-size charge corrections, 24 runs: 2 to 4 s each on 4 vCPUs (AMD EPYC), summing to 62 s.", "Its runs, timed or not, include those on the perfect crystal, and the semilocal search for the defect's structures."]}}